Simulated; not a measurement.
{"formula": "LaSbSe", "space_group": "P4/nmm", "property": "band gap", "method": {"name": "HSE06, without phonons or spin–orbit coupling, but for the values that name the coupling", "program": "dft", "known_error": "In our tests HSE06 closed several narrow gaps, of up to 0.3 eV, and an optical one of 0.75 eV. A zero can also be false where the real crystal has a lower symmetry."}, "notes": ["The calculation keeps the crystal's symmetry, so it could miss a gap that needs orbitals or charges to order, or atoms to pair."], "structure": {"origin_choice": 2, "cell": {"a": 4.251, "c": 9.255}, "sites": [["La", "2c", 0.25, 0.25, 0.2973], ["Sb", "2a", 0.75, 0.25, 0], ["Se", "2c", 0.25, 0.25, 0.6293]], "relaxed_in": "r²SCAN+rVV10", "starting_structure": "a guess, made by putting other elements into another crystal's structure, and relaxing or resizing it with learned potentials"}, "values": {"band_gap_eV": 0.0, "band_gap_with_spin_orbit_eV": 0.0}, "ground_state": {"method": "r²SCAN+rVV10", "program": "dft", "energy_above_hull_meV_per_atom": 0, "band_gap_eV": 0.0, "band_gap_with_spin_orbit_eV": 0.0, "magnetic_order": "none"}, "notes_on_the_results": {"notes": ["The valence and conduction bands overlap, by at least 0.27 eV.", "When HSE06 is made self-consistent with spin–orbit coupling, any gap is still under 0.05 eV."]}, "run_times": {"this_property": ["HSE06 single point with band energies (6 atoms, 147 k-points, bands at 10 k-points): 26 s on 16 vCPUs (AMD EPYC).", "HSE06+SOC single point with band energies (6 atoms, 147 k-points, bands at 3 k-points): 3.2 min on 16 vCPUs (AMD EPYC).", "Together these used 59 vCPU-minutes."]}}